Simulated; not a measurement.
{"formula": "Y6Zn5Sn", "space_group": "Cmmm", "property": "Mössbauer parameters", "of": {"nucleus": "119Sn"}, "method": {"name": "r²SCAN", "program": "dft", "known_error": "In our tests its isomer shifts missed 27 measured ones by 0.12 mm/s on average, and its splittings were typically a quarter off, and too large for tin(II)."}, "notes": ["The parameters are for atoms at rest. Velocities are for the γ ray of 23.87 keV. The splitting has the sign of eQVzz, for the excited level's tabulated quadrupole moment Q of −132 mb (Stone, IAEA, INDC(NDS)-0833, 2021).", "The isomer shift is against CaSnO₃ or SnO₂, from the density at the nucleus by a straight line that is fitted to the measured shifts of 27 sites. How well it ranks similar crystals hasn't been tested.", "Spin–orbit coupling is left out, which can move the gradients at and beside Sn. In our tests it moved some heavy elements' by next to nothing, and Bi's in Bi₂Se₃ by over half."], "values": {"sites": {"Sn": {"isomer_shift_mm_per_s": 1.85, "quadrupole_splitting_mm_per_s": 0.19, "Vzz_1e21_V_per_m2": -2.23, "asymmetry": 0.55, "Vzz_axis": "along a"}}}, "structure": {"cell": {"a": 5.086, "b": 15.332, "c": 7.188}, "sites": [["Y", "4k", 0, 0, 0.2423], ["Y", "8n", 0, 0.3296, 0.2437], ["Zn", "2b", 0.5, 0, 0], ["Zn", "4i", 0, 0.1653, 0], ["Zn", "4j", 0, 0.1749, 0.5], ["Sn", "2c", 0.5, 0, 0.5]], "relaxed_in": "r²SCAN", "starting_structure": "a guess, made by putting other elements into a known structure and scaling its cell"}, "ground_state": {"method": "r²SCAN", "program": "dft", "energy_above_hull_meV_per_atom": 45, "magnetic_order": "none"}, "notes_on_the_results": {"notes": ["By Löwdin's projections, Sn's valence shell holds 1.38 s and 3.46 p electrons, of which the p orbital along the axis of Vzz holds 1.17 electrons, and the two across it 1.15 each on average. These counts move charge from anions to cations, so they compare only between sites with like neighbours, and to about 0.03 electron. In our tests an imbalance of under 0.2 electron followed the gradient poorly. In a few test crystals an s electron was worth about +3.6 mm/s of shift, and a p electron −0.4."]}, "run_times": {"this_property": ["r²SCAN single point with electric field gradients, 2 runs (12 atoms): 7 s (320 k-points) and 16 s (648 k-points) on 16 vCPUs (AMD EPYC).", "r²SCAN single point (12 atoms, 320 k-points): 16 s on 16 vCPUs (Intel Xeon).", "Together these used 10 vCPU-minutes."]}}